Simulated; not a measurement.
{"formula": "MgNi2Sn", "space_group": "P6_3/mmc", "property": "Mössbauer parameters", "of": {"nucleus": "119Sn"}, "method": {"name": "r²SCAN", "program": "dft", "known_error": "In our tests its isomer shifts missed 27 measured ones by 0.12 mm/s on average, and its splittings were typically a quarter off, and too large for tin(II)."}, "notes": ["The parameters are for atoms at rest. Velocities are for the γ ray of 23.87 keV. The splitting has the sign of eQVzz, for the excited level's tabulated quadrupole moment Q of −132 mb (Stone, IAEA, INDC(NDS)-0833, 2021).", "The isomer shift is against CaSnO₃ or SnO₂, from the density at the nucleus by a straight line that is fitted to the measured shifts of 27 sites. How well it ranks similar crystals hasn't been tested.", "Spin–orbit coupling is left out, which can move the gradients at and beside Sn. In our tests it moved some heavy elements' by next to nothing, and Bi's in Bi₂Se₃ by over half."], "caution": "The crystal's structure or ground state is in some doubt; see the notes after the results.", "structure": {"cell": {"a": 4.237, "c": 7.891}, "sites": [["Mg", "2c", "1/3", "2/3", 0.25], ["Ni", "4f", "1/3", "2/3", 0.5861], ["Sn", "2a", 0, 0, 0]], "relaxed_in": "r²SCAN", "starting_structure": "a calculated one from the Open Quantum Materials Database"}, "values": {"sites": {"Sn": {"isomer_shift_mm_per_s": 1.68, "quadrupole_splitting_mm_per_s": -1.98, "Vzz_1e21_V_per_m2": 23.9, "asymmetry": 0, "Vzz_axis": "along c"}}}, "ground_state": {"method": "r²SCAN", "program": "dft", "energy_above_hull_meV_per_atom": 50, "magnetic_order": "none"}, "notes_on_the_results": {"notes": ["By Löwdin's projections, Sn's valence shell holds 1.56 s and 3.35 p electrons, of which the p orbital along the axis of Vzz holds 1.00 electrons, and the two across it 1.17 each on average. These counts move charge from anions to cations, so they compare only between sites with like neighbours, and to about 0.03 electron. In our tests an imbalance of under 0.2 electron followed the gradient poorly. In a few test crystals an s electron was worth about +3.6 mm/s of shift, and a p electron −0.4.", "The remaining notes are on the crystal's structure and ground state.", "Another structure of this formula, a measured one (COD 1522736) in space group Fm-3m, lies 36 meV per atom below the crystal."]}, "run_times": {"this_property": ["r²SCAN single point with electric field gradients (8 atoms, 3,971 k-points): 7 s on 16 vCPUs (AMD EPYC).", "r²SCAN single point with electric field gradients (8 atoms, 1,800 k-points): 15 s on 4 vCPUs (AMD EPYC).", "r²SCAN single point (8 atoms, 1,008 k-points): 12 s on 4 vCPUs (AMD EPYC).", "Together these used 3.7 vCPU-minutes."]}}